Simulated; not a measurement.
{"formula": "VMnPd14", "space_group": "P4/mmm", "property": "magnetic ground state among collinear orders", "method": {"name": "r²SCAN", "program": "dft", "known_error": "On metals of V to Ni other than oxides and halides in our tests, it told rightly whether a magnet has a net moment or is an antiferromagnet in 82 of 96, made strong magnets' net moments 14% too large on average, and gave moments to 13 of 22 that have no magnetic order. Its competing phases and elements may have used any of our builds. Put on one zero, their energies agreed within 0.13 meV per atom in nine of ten, but about one magnetic run in fifty ended in another state."}, "notes": ["The moments are spins alone, and a site's is that within a sphere whose radius is about 0.4 of its atom's shortest bond.", "A label such as Pd2 counts that element's sites, in the structure's order.", "Moments that are too large can reverse the polarisation's sign, as they do in iron.", "In our tests r²SCAN made most magnetic metals' net moments too large, a few by over half. A weak moment can be several times too large, and even a large one may not be real."], "caution": "Some of these results are doubtful; see the notes after them.", "structure": {"cell": {"a": 5.505, "c": 7.81}, "sites": [["V", "1a", 0, 0, 0], ["Mn", "1c", 0.5, 0.5, 0], ["Pd", "1b", 0, 0, 0.5], ["Pd", "1d", 0.5, 0.5, 0.5], ["Pd", "2e", 0, 0.5, 0.5], ["Pd", "2f", 0, 0.5, 0], ["Pd", "8r", 0.248, 0.248, 0.2432]], "relaxed_in": "r²SCAN", "starting_structure": "a calculated one from the Alexandria database"}, "values": {"magnetic_order": "ferrimagnetic", "kind_of_order_is_decided_in_this_method": true, "net_moment_μB_per_formula_unit": 5.01, "magnetisation_T": 0.25, "site_moments_μB": {"V": -1.65, "Mn": 4.14, "Pd2": 0.21, "Pd3": 0.25, "Pd4": 0.24, "Pd5": 0.21}, "spin_polarisation_at_fermi_level_percent": -46, "list_of_orders": [{"order": "the ground state's order (spins opposed in all of the Mn–V pairs at 3.89 Å, none of the V–V pairs at 5.51 Å and none at 7.81 Å)", "energy_meV_per_magnetic_atom": 0}, {"order": "spins opposed in all of the Mn–V pairs at 3.89 Å, none of the V–V pairs at 5.51 Å and all at 7.81 Å", "energy_meV_per_magnetic_atom": 25}, {"order": "spins opposed in half of the Mn–V pairs at 3.89 Å, none of the V–V pairs at 5.51 Å and all at 7.81 Å", "energy_meV_per_magnetic_atom": 51}]}, "ground_state": {"method": "r²SCAN", "program": "dft", "energy_above_hull_meV_per_atom": 12}, "notes_on_the_results": {"notes": ["By their coarse meshes of k-points, the list's energies can be several meV off.", "The polarisation is averaged over about 0.1 eV, and is negative since it favours the minority spin.", "Spins are opposed in all of the Mn–V pairs at 3.89 Å and in none of the Mn–Mn pairs at 5.51 Å.", "This is the lowest state found from nine collinear starts. The list's distances and energies, per V or Mn atom, are from rougher runs with fewer k-points, on the structure relaxed from parallel spins. Some spins of a parallel start turned over by themselves, so there is no relaxed parallel state to compare with. The list leaves out further states, from +65 up."]}}